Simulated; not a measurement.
{"formula": "Mn2TiSb", "space_group": "Fm-3m", "property": "Mössbauer parameters", "of": {"nucleus": "121Sb"}, "method": {"name": "r²SCAN", "program": "dft", "known_error": "In our tests its isomer shifts missed 16 measured ones by 0.5 mm/s on average, and its quadrupole couplings missed 83 measured ones of various elements, three of them Sb's, by 10% in the median."}, "notes": ["The parameters are for atoms at rest. Velocities are for the γ ray of 37.13 keV.", "The hyperfine field rests on the calculated magnetic order, leaves out its orbital and dipolar parts, and isn't given as a value. At Sb in Pd₂MnSb it was 15% too large (Phys. Rev. C 13, OSTI 7362589).", "The isomer shift is against InSb, from the density at the nucleus by a straight line that is fitted to the measured shifts of 16 sites. In our tests that line put InSb itself at +0.47 mm/s, and not at zero. How well it ranks similar crystals hasn't been tested.", "The values leave out spin–orbit coupling.", "The remaining notes are on the crystal's structure and ground state.", "r²SCAN can give a metal moments that are too large, or that the real one lacks, and can choose the wrong order.", "r²SCAN's large moments on Mn made several metals' volumes over 5% too large in our tests."], "structure": {"cell": {"a": 6.359}, "sites": [["Mn", "8c", 0.25, 0.25, 0.25], ["Ti", "4a", 0, 0, 0], ["Sb", "4b", 0.5, 0.5, 0.5]], "relaxed_in": "r²SCAN", "starting_structure": "a calculated one from the Alexandria database"}, "values": {"sites": {"Sb": {"isomer_shift_mm_per_s": 3.27, "quadrupole_coupling_mm_per_s": 0, "contact_hyperfine_field_T": null}}}, "ground_state": {"method": "r²SCAN", "program": "dft", "energy_above_hull_meV_per_atom": 77, "magnetic_order": "ferrimagnetic"}, "notes_on_the_results": {"notes": ["At Sb the calculation gives a contact hyperfine field of +35.4 T, counted as positive along the crystal's net spin moment.", "By Löwdin's projections, Sb's valence shell holds 1.55 s and 4.00 p electrons. These counts move charge from anions to cations, so they compare only between sites with like neighbours, and to about 0.03 electron. In a few test crystals an s electron was worth about −19 mm/s of shift, and a p electron +1."]}, "run_times": {"this_property": ["r²SCAN single point with electric field gradients (4 atoms, 25×25×25 k-mesh, spin-polarised): 40 s on 16 vCPUs (Intel Xeon).", "r²SCAN single point with electric field gradients (4 atoms, 18×18×18 k-mesh, spin-polarised): 96 s on 4 vCPUs (Intel Xeon).", "r²SCAN single point (4 atoms, 15×15×15 k-mesh, spin-polarised): 48 s on 4 vCPUs (Intel Xeon).", "Together these used 20 vCPU-minutes."]}}